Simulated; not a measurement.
{"formula": "CuC2NH2Br", "space_group": "P-1", "property": "relaxed structure and formation energy", "method": {"name": "r²SCAN+rVV10", "program": "dft", "known_error": "On molecular and organic crystals with hydrogen in our tests, none with a Hubbard U, it put 14 formation energies 0.1 eV per atom below their measured enthalpies, and made volumes 5% too small, on average. Its competing phases and elements may have used any of our builds. Put on one zero, their energies agreed within 0.13 meV per atom in nine of ten, but about one magnetic run in fifty ended in another state."}, "notes": ["The hull is built from a list of measured and predicted phases of these elements, in the same method. Most of those were relaxed by a learned potential and then loosely by DFT, which in a few left the potential's cell as it was.", "In our tests the cohesive energies of 22 transition metals missed by 0.4 eV per atom on average, and a compound carries its elements' errors in proportion.", "The formation energy leaves out zero-point energy, which matters with so much hydrogen.", "An organic compound can lie far above the hull and still keep, since its bonds change only over high barriers.", "A label such as C1 counts that element's sites, in the structure's order.", "The formation energy is relative to fcc Cu, graphite, N₂ molecules, H₂ molecules and solid Br₂.", "Our list of phases has no other structure of this formula, so none was compared.", "r²SCAN binds monovalent Cu in halides too weakly against divalent Cu and the metal, by 0.3 to 0.5 eV for each Cu atom in our tests against measurement. So it makes the real CuCl, CuBr and CuI unstable, and halides with less Cu too stable.", "r²SCAN+rVV10 puts Cu's and Ag's filled d levels too high, so such a compound's gap is typically 0.6 to 1.1 eV too narrow, and can close."], "structure": {"cell": {"a": 3.772, "b": 6.897, "c": 7.734, "alpha": 109.03, "beta": 99.26, "gamma": 95.76}, "sites": [["Cu", "2i", 0.1986, 0.443, 0.3728], ["C", "2i", 0.1148, 0.8262, 0.0098], ["C", "2i", 0.1887, 0.0068, 0.1643], ["N", "2i", 0.0746, 0.1826, 0.1561], ["H", "2i", 0.2102, 0.6857, 0.0181], ["H", "2i", 0.3403, 0.0117, 0.2976], ["Br", "2i", 0.2698, 0.3325, 0.6508]], "relaxed_in": "r²SCAN+rVV10", "before_relaxation": {"source": "a measured one from the Crystallography Open Database", "space_group": "P-1", "cell": {"a": 3.901, "b": 6.928, "c": 7.731, "alpha": 107.69, "beta": 99.43, "gamma": 94.53}, "sites": [["Cu", "2i", 0.198, 0.4456, 0.3637], ["C", "2i", 0.1133, 0.8295, 0.0147], ["C", "2i", 0.1849, 0.0065, 0.1629], ["N", "2i", 0.0752, 0.1812, 0.1497], ["H", "2i", 0.2009, 0.7101, 0.0294], ["H", "2i", 0.3152, 0.0054, 0.2777], ["Br", "2i", 0.2791, 0.339, 0.6509]]}}, "values": {"formation_energy_eV_per_atom": -0.102, "energy_above_hull_meV_per_atom": 209, "cohesive_energy_eV_per_atom": 4.46, "band_gap_eV": 1.03, "gap_is_direct": false, "least_direct_gap_eV": 1.29, "density_g_per_cm3": 3.29, "volume_Å3_per_atom": 13.23, "magnetic_order": "none", "dimensions_of_bonding": 2, "is_polar": false, "nearest_neighbours_Å": {"C–H": 1.08, "C–N": 1.34, "Cu–N": 1.97, "Cu–Br": 2.48}, "neighbours": {"Cu": "1 N at 1.97 Å, 3 Br (1 at 2.48 and 2 at 2.49 Å) and 2 Cu at 2.62 and 2.63 Å [CuNBr₃ tetrahedron, angles 99 to 116°]", "C1 and C2": "1 H at 1.08 Å, 1 N at 1.34 Å and 1 C at 1.38 Å (N–C–C 122°)", "N": "2 C at 1.34 Å (117° apart) and 1 Cu at 1.97 Å", "H1 and H2": "1 C at 1.08 Å", "Br": "3 Cu (1 at 2.48 and 2 at 2.49 Å)"}, "lowest_mixture_of_other_formulas": [{"formula": "NH4Br", "space_group": "P-43m", "share_of_atoms": 0.429, "formation_energy_eV_per_atom": -0.6, "structure_is_from": "the Materials Project"}, {"formula": "C", "share_of_atoms": 0.286}, {"formula": "Cu3Br4", "space_group": "P-43m", "share_of_atoms": 0.125, "formation_energy_eV_per_atom": -0.405, "structure_is_from": "OQMD"}, {"formula": "Cu", "share_of_atoms": 0.089}, {"formula": "N2", "space_group": "P4_2/mnm", "share_of_atoms": 0.071, "formation_energy_eV_per_atom": -0.047, "structure_is_from": "the Materials Project"}], "energy_above_that_mixture_meV_per_atom": 209}, "measured": ["Measured at 120 K: a = 3.901 Å, b = 6.928 Å, c = 7.731 Å, α = 107.69°, β = 99.43° and γ = 94.53° (Pospisil et al., New Journal of Chemistry, 2011; COD 7052608). The relaxed volume is 4.8% smaller. In the measured cell, the relaxed fractional coordinates put every atom but H within 0.08 Å of its measured place, and every H within 0.18 Å. A measured place of H is often rough, above all where it was found with X-rays, which hardly see H and put it too near the atom that it is bonded to.", "Measured: volume 13.89 Å³/atom (120 K, diffraction)."], "notes_on_the_results": {"notes": ["DFT reaches this structure both by itself and after a learned potential has taken the relaxation's first steps. No distortion of lower symmetry was looked for, except any that an order of spins or orbitals brings, so the crystal may be unstable against one.", "Through its 1 N and 3 Br, Cu shares edges with 2 Cu, and corners with 2 Cu (Cu–Br–Cu 99°). That count leaves out C.", "The strongest bonds, judged by their lengths, form layers, and the shortest contact between those is H–H at 2.78 Å. Between atoms other than H it is C–Br at 3.56 Å.", "No lower state came from starting with parallel or opposed spins.", "The band gap is indirect, from a point near k = (0.03, 0.23, −0.23) to the zone-boundary point k = (0.5, −0.5, 0). The least direct gap lies at the zone-boundary point k = (0.5, 0.5, −0.5). Here k is in the reciprocal axes of the conventional cell."]}, "run_times": {"relaxation_and_ground_state": ["r²SCAN+rVV10 single point, 3 runs (14 atoms, spin-polarised): from 7 s to 9 s (both of those: 54 k-points) on 16 vCPUs (AMD EPYC), summing to 24 s.", "r²SCAN+rVV10 single point (14 atoms, 48 k-points, light settings): 9 s on 4 vCPUs (AMD EPYC).", "r²SCAN+rVV10 relaxation, 4 runs (14 atoms): from 8 s (48 k-points, 7 steps) to 17 s (112 k-points, 11 steps) on 16 vCPUs (AMD EPYC), summing to 46 s.", "r²SCAN+rVV10 single point with band energies, 2 runs (14 atoms, 54 k-points): 6 s (bands at 67 k-points) and 7 s (bands at 200 k-points) on 16 vCPUs (AMD EPYC).", "Together these used 23 vCPU-minutes."]}}